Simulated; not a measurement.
{"formula": "Sr2B5O9(OH)·H2O", "space_group": "P1", "property": "point defect", "of": {"defect": "interstitial H"}, "method": {"name": "HSE06 supercell at one k-point, with the atoms held where r²SCAN left them after a search in PBEsol, and corrected for its size", "program": "VASP 6.6.1, with our DFT code for the band gap and the permittivities, and pydefect 0.10.1 for the correction", "known_error": "Hydrogen's levels were 0.09 eV from measured ones on average in eight semiconductors, though in wide gaps it came out deep where a shallow state is also seen."}, "notes": ["Charges from +1 to −1 were calculated, in a supercell of 126 atoms whose images lie 11.2 Å apart. There, at one mean-value k-point, away from Γ, VASP relaxed ten defect structures with PBEsol, and then, with r²SCAN, the best at each charge that the defect held. A relaxation stops, often at its first step in the second functional, once it is predicted to gain under 4 meV more in the first or 8 meV in the second, and that gain is counted. One that runs out of steps may have up to 50 meV left. The size correction (after Kumagai and Oba) uses a static permittivity of 6.6 to 8.7 by axis.", "Only its likeliest places were calculated, so a lower one may have been missed. Only the nearest neighbours are listed, so longer bonds may be left out.", "The remaining notes are on the crystal's structure and ground state.", "The gap in r²SCAN is typically 20 to 30% too narrow, by our tests."], "caution": "Some of these results are doubtful; see the notes after them.", "structure": {"cell": {"a": 6.495, "b": 6.512, "c": 11.329, "alpha": 88.33, "beta": 86.12, "gamma": 61.37}, "sites": [["Sr", "1a", 0, 0, 0], ["Sr", "1a", 0.0033, 0.813, 0.4759], ["Sr", "1a", 0.4132, 0.9532, 0.6879], ["Sr", "1a", 0.4126, 0.4544, 0.1946], ["H", "1a", 0.925, 0.6468, 0.7259], ["H", "1a", 0.9633, 0.2597, 0.2273], ["H", "1a", 0.8685, 0.2076, 0.7617], ["H", "1a", 0.8976, 0.7481, 0.2353], ["H", "1a", 0.9232, 0.9395, 0.7349], ["H", "1a", 0.9198, 1.0316, 0.233], ["B", "1a", 0.3119, 0.3432, 0.9563], ["B", "1a", 0.353, 0.1617, 0.4163], ["B", "1a", 0.4028, 0.4138, 0.7477], ["B", "1a", 0.4158, 0.9181, 0.2393], ["B", "1a", 0.4949, 0.6029, 0.9089], ["B", "1a", 0.493, 0.4109, 0.5218], ["B", "1a", 0.5301, 0.9153, 0.0144], ["B", "1a", 0.5754, 0.7247, 0.4329], ["B", "1a", 0.8715, 0.5236, 0.9949], ["B", "1a", 0.9055, 0.3313, 0.4746], ["O", "1a", 0.0163, 0.7919, 0.2487], ["O", "1a", 0.0963, 0.3571, 0.0148], ["O", "1a", 0.1381, 0.1691, 0.4789], ["O", "1a", 0.3097, 0.3139, 0.8276], ["O", "1a", 0.3185, 0.5623, 0.9772], ["O", "1a", 0.3363, 0.1367, 0.2852], ["O", "1a", 0.3727, 0.372, 0.4266], ["O", "1a", 0.3987, 0.3584, 0.6333], ["O", "1a", 0.4004, 0.881, 0.1228], ["O", "1a", 0.4413, 0.8475, 0.9156], ["O", "1a", 0.441, 0.6571, 0.5192], ["O", "1a", 0.497, 0.5499, 0.7811], ["O", "1a", 0.5033, 0.7252, 0.3109], ["O", "1a", 0.5109, 0.1457, 0.0079], ["O", "1a", 0.5511, 0.9525, 0.4603], ["O", "1a", 0.7306, 0.4449, 0.9512], ["O", "1a", 0.7499, 0.2541, 0.5118], ["O", "1a", 0.7867, 0.7529, 0.0234], ["O", "1a", 0.8305, 0.5535, 0.4344], ["O", "1a", 0.8507, 0.2111, 0.2076], ["O", "1a", 0.8512, 0.7934, 0.6846], ["O", "1a", 0.9887, 0.0471, 0.7706]], "relaxed_in": "r²SCAN", "starting_structure": "a measured one from the Crystallography Open Database"}, "values": {"host_band_gap_eV": 6.95, "stable_charges": [1, -1], "transition_levels": [{"charges": "+1/-1", "above_valence_band_eV": 4.09, "below_conduction_band_eV": 2.86}]}, "ground_state": {"method": "r²SCAN", "program": "our DFT code", "energy_above_hull_meV_per_atom": 0, "magnetic_order": "none"}, "notes_on_the_results": {"notes": ["VASP then ran HSE06 on three of the defect's structures and on the perfect cell, with the atoms held. Those are the states that were stable in r²SCAN or might become so, and the hybrid hasn't tested any other charge. The valence-band top is the perfect cell's highest level, moved by r²SCAN's step from its k-point to the true top, and the gap of 7.0 eV is HSE06's by our DFT code.", "As the Fermi level rises through the gap, the defect's charge goes from +1 to −1. (+1/−1) lies 4.09 eV above the valence-band top and 2.86 eV below the conduction-band bottom. It takes more than one electron at once (negative U), and there the charge 0 lies 1.35 eV higher.", "Counting from the valence-band top, the study from r²SCAN's energies, in the same gap, has (+1/−1) at 4.01 eV.", "At a charge of +1, it has 1 O at 1.01 Å, and one H atom has moved 0.9 Å off its site. At a charge of −1, it has 1 B at 1.27 Å.", "HSE06 often makes so wide a gap too narrow, by a few tenths of an eV or, in the widest, by over 2 eV, so levels may lie further from one edge or both than is given, and one just inside the true gap may be missed.", "Another form of this crystal is 4 meV per atom lower, so this one may be unstable to a distortion that this supercell can't hold."]}, "run_times": {"this_property": ["Our DFT code, r²SCAN single point (42 atoms, 24 k-points): 6 s on 16 vCPUs (AMD EPYC).", "Our DFT code, HSE06 single point with band energies (42 atoms, 18 k-points, bands at 2 k-points): 2.1 min on 16 vCPUs (AMD EPYC).", "Our DFT code, r²SCAN single point with band energies (42 atoms, 60 k-points, bands at 4 k-points): 10 s on 16 vCPUs (AMD EPYC).", "Our DFT code, r²SCAN DFPT Γ-point phonons, permittivity and Born charges with their ground state (42 atoms, 24 k-points, further k-points of its own for the field's response): 2.0 min on 16 vCPUs (AMD EPYC).", "pydefect, finite-size charge corrections, 13 runs: 2 to 3 s each on 4 vCPUs (AMD EPYC), summing to 29 s.", "Its runs, timed or not, include those on the perfect crystal, and the semilocal search for the defect's structures."]}}